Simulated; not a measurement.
{"formula": "Rb5Sb2Br2", "space_group": "Cmce", "property": "electric field gradients and quadrupole couplings", "method": {"name": "r²SCAN+rVV10", "program": "dft", "known_error": "In our tests on 74 crystals, none a known magnet or with a U, 83 quadrupole couplings lay typically 10% from the measured ones, but small ones can be far off, and in four salts with nearly degenerate d orbitals Fe's Mössbauer splittings were mostly 1.6 to 3 times too large."}, "notes": ["The gradients are for atoms at rest. Vzz is the tensor's principal value of largest size. A coupling is the size of eQVzz/h, for the isotope's tabulated quadrupole moment Q (Stone, IAEA, INDC(NDS)-0833, 2021). A site's number counts its element's sites in the structure's order.", "Spin–orbit coupling is left out, which can move the gradients at and beside Sb. In our tests it moved some heavy elements' by next to nothing, and Bi's in Bi₂Se₃ by over half.", "The gradients are those of the magnetic state, whose order, uneven filling of the orbitals or slight distortion can give a site a gradient or an asymmetry that the structure's symmetry forbids. Where it makes a site's atoms differ, the largest is given. An NQR line leaves out the hyperfine field of that order, which would split it.", "The remaining notes are on the crystal's structure and ground state.", "r²SCAN+rVV10 can give a metal moments that are too large, or that the real one lacks, and can choose the wrong order."], "caution": "Some of these results are doubtful; see the notes after them.", "values": {"sites": {"Rb1": {"Vzz_1e21_V_per_m2": 3.4, "asymmetry": 0.08, "isotope": "87Rb", "quadrupole_coupling_size_MHz": 11.0, "highest_NQR_line_MHz": 5.49}, "Rb2": {"Vzz_1e21_V_per_m2": 1.19, "asymmetry": 0.1, "isotope": "87Rb", "quadrupole_coupling_size_MHz": 3.85, "highest_NQR_line_MHz": 1.93}, "Sb": {"Vzz_1e21_V_per_m2": -29.3, "asymmetry": 0.92, "isotope": "121Sb", "quadrupole_coupling_size_MHz": 384, "highest_NQR_line_MHz": 103}, "Br": {"Vzz_1e21_V_per_m2": 0.57, "asymmetry": 0.47, "Vzz_axis": "at 77° to its shortest bond (to Rb)", "isotope": "79Br", "quadrupole_coupling_size_MHz": 4.24, "highest_NQR_line_MHz": 2.2}}}, "structure": {"cell": {"a": 17.995, "b": 9.052, "c": 9.085}, "sites": [["Rb", "4a", 0, 0, 0], ["Rb", "16g", 0.1455, 0.1763, 0.3268], ["Sb", "8f", 0, 0.1081, 0.6091], ["Br", "8d", 0.2044, 0, 0]], "relaxed_in": "r²SCAN+rVV10", "starting_structure": "a guess, made by putting other elements into a known structure and scaling its cell"}, "ground_state": {"method": "r²SCAN+rVV10", "program": "dft", "energy_above_hull_meV_per_atom": 24, "magnetic_order": "ferromagnetic", "kind_of_order_is_decided_in_this_method": false}, "notes_on_the_results": {"notes": ["At Br, a coarser mesh of k-points changes the gradient by 6%.", "By Löwdin's projections, Br's p orbital along the axis of Vzz holds 1.93 electrons, and the two across it 1.93 each on average. These counts move charge from anions to cations, so they compare only between sites with like neighbours, and to about 0.03 electron. In our tests an imbalance of under 0.2 electron followed the gradient poorly.", "At Rb1, Rb2 and Sb, a coarser mesh of k-points may change the gradient by up to a quarter, or by 0.04 × 10²¹ V/m² where it is small.", "Where the asymmetry is near 1, Vzz's sign and axis say little.", "The remaining notes are on the crystal's structure and ground state.", "The magnetic order is undecided, since the lowest states are too close to rank with confidence."]}, "run_times": {"this_property": ["r²SCAN+rVV10 single point with electric field gradients, 2 runs (18 atoms, spin-polarised): 98 s (144 k-points) and 2.1 min (300 k-points) on 16 vCPUs (Intel Xeon).", "r²SCAN+rVV10 single point (18 atoms, 144 k-points, spin-polarised): 2.0 min on 16 vCPUs (Intel Xeon).", "Together these used 93 vCPU-minutes."]}}